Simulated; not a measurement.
{"formula": "Ga2Al2Sb2O9", "space_group": "Pbam", "property": "band gap under pressure", "method": {"name": "r²SCAN, from cells of slightly less and more volume with the shape and atoms relaxed, at 0 K", "program": "dft", "known_error": "In our tests of r²SCAN on nine mostly stiff crystals without moments, the gap's dE/d ln V was on average 1.0 eV from the measured one and its dE/dP 7 meV per GPa, though a soft crystal's error per GPa can be many times that."}, "notes": ["The slopes leave out spin–orbit coupling, which can change them.", "The remaining notes are on the crystal's structure and ground state.", "The gap in r²SCAN is typically 20 to 30% too narrow, by our tests."], "structure": {"cell": {"a": 7.917, "b": 8.019, "c": 5.738}, "sites": [["Ga", "4g", 0.155, 0.3372, 0], ["Al", "4e", 0, 0, 0.2419], ["Sb", "4h", 0.1801, 0.6673, 0.5], ["O", "2c", 0, 0.5, 0], ["O", "4g", 0.1234, 0.904, 0], ["O", "4h", 0.1365, 0.919, 0.5], ["O", "8i", 0.1399, 0.1956, 0.2581]], "relaxed_in": "r²SCAN", "starting_structure": "a guess, made by putting other elements into another crystal's structure, and relaxing or resizing it with learned potentials"}, "values": {"gap_slope_with_pressure_meV_per_GPa": -23.8, "gap_slope_with_log_volume_eV": 2.83, "least_direct_gap_slope_with_log_volume_eV": 2.7, "hydrostatic_bulk_modulus_GPa": 119}, "ground_state": {"method": "r²SCAN", "program": "dft", "energy_above_hull_meV_per_atom": 0, "band_gap_eV": 3.22, "band_gap_with_spin_orbit_eV": 3.21, "magnetic_order": "none"}, "notes_on_the_results": {"notes": ["With 2% less and more volume (steps of 0.02 in ln V), and the shape and atoms relaxed, the pressure changes by +2.48 and −2.28 GPa, which is a bulk modulus of 119 GPa. Each 1% of volume changes a by 0.38%, b by 0.35% and c by 0.27%.", "The r²SCAN gap changes by −61 meV when squeezed and by +53 meV when stretched, so dE/d ln V is 2.83 eV and dE/dP is −23.8 meV per GPa.", "The least direct gap changes by −59 meV when squeezed and by +49 meV when stretched, so its dE/d ln V is 2.70 eV and its dE/dP is −22.7 meV per GPa."]}, "run_times": {"this_property": ["r²SCAN relaxation in a fixed cell, 6 runs (30 atoms, 120 k-points): from 20 s (2 steps) to 42 s (5 steps) on 16 vCPUs (AMD EPYC), summing to 3.0 min.", "r²SCAN single point with band energies, 3 runs (30 atoms, 24 k-points): from 8 s (bands at 31 k-points) to 12 s (bands at 47 k-points) on 16 vCPUs (AMD EPYC), summing to 30 s.", "Together these used 56 vCPU-minutes."]}}